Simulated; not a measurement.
{"property": "migration barrier of a dopant or an impurity", "host": "HfZrO4", "host_structure": "ordered ferroelectric", "guest": "H", "defect": "interstitial H", "charge": -1, "unpaired_electrons": 0, "choice_of_charge": "A rough first look in r²SCAN tried the charges +1 and −1. This one was taken as the lowest of those over part of the gap. It needn't be the stable one at a given Fermi level.", "definition": "The highest point of the lowest path that was found on which the guest can travel without end in at least one direction, counted from the defect's lowest form (a form is a relaxed local minimum), at a fixed charge and spin. As for diffusion in equilibrium, the path needn't pass through that form, though a guest that starts there has to get out of it first. The guest may take a host atom's site while that atom stays beside it (within 3.3 Å for the lowest form, unless the path has a lower one, and about 4.7 Å on the way, or 0.3 Å more in the larger cell). It leaves out the energy to form the defect, and any trapping at others.", "method": "Plane-wave PAW DFT in our DFT code, on the host's r²SCAN lattice, with the supercell fixed and all atoms free. Forms were relaxed from many starts and joined by climbing-image elastic bands, in r²SCAN at 420 eV, in 96 sites with one mean-value k-point. The search then went on from its low forms and hops in 240 sites with the Γ point. In all it took 102 relaxations and 65 bands in r²SCAN. r²SCAN's barrier is from single points on the deciding structures, at 520 eV with one mean-value k-point. HSE06's adds to each of those the change from r²SCAN to HSE06 in the 96-site cell, where both relaxed the forms and the bands. HSE06 had no search of its own. The barrier has no spin polarisation. Single points at 420 eV, with the searches' k-points, then tested the lowest form and the highest saddle against r²SCAN's triplet and, if that lay under 2.5 eV above, against a start with opposite spins. Warnings about magnetism can come from those. A charged cell has a uniform background, and no correction, which would nearly cancel in a barrier. There is no zero-point, thermal, spin–orbit or added dispersion term.", "known_errors": "Against measured barriers of interstitials, r²SCAN missed 13 in covalent semiconductors, mostly silicon, by 0.11 eV on average (at worst 0.75 too low); 5 of H, Li and He in TiO₂, SnO₂ and In₂O₃ by 0.42 eV on average (at worst 1.15 too low); and 10 loosely measured ones, most in nitrides, by 0.43 eV on average (at worst 1.15 too low). HSE06 did about as well. None was of a halogen or in HfO₂, ZrO₂ or Al₂O₃, and a measured barrier can include trapping or be along a harder direction. The search can miss a lower form or path. A second one, with other random starts and twice the effort, moved 3 of 97 barriers by over 0.1 eV. VASP, on the same structures, came within 0.02 eV of 18 r²SCAN barriers of closed-shell defects in hosts with a gap, on average, and 0.11 at worst.", "migration_barrier_eV": {"r2SCAN": 0.74, "HSE06": 0.81}, "r2SCAN_barrier_is_for_travel": "along [0 0 1]", "directions": {"about": "These are r²SCAN's as relaxed, and those by extent count from form A. Directions and planes are in the conventional cell, and stand for their equivalents, which together may span more dimensions than one path does. All but the lowest had a lighter search, and so are upper bounds.", "r2SCAN_barriers_by_extent_of_travel_eV": {"along [0 0 1]": 0.74, "within the (0 1 0) plane": 1.85, "in all three dimensions": 1.98}}, "path": {"about": "Structures and energies here are r²SCAN's as relaxed, before the final single points, and energies count from form A. A letter stands for all of a form's copies by symmetry, and a hop may be taken either way. Up to five of the lowest forms are listed, with those on the path. Other atoms than those named may lie well off their sites.", "forms": {"A": {"r2SCAN_energy_eV": 0.0, "is": "H between the sites. Nearest to the guest are 1 Zr at 1.95 Å, 1 Hf at 2.02 Å and 5 O at 2.12 to 2.33 Å."}, "B": {"r2SCAN_energy_eV": 0.03, "is": "H between the sites. Nearest to the guest are 1 Hf at 1.96 Å, 1 Zr at 2.02 Å and 5 O at 2.12 to 2.36 Å."}, "C": {"r2SCAN_energy_eV": 0.36, "is": "H between the sites. Nearest to the guest are 1 Zr at 2.01 Å, 1 Hf at 2.03 Å, 4 O at 2.22 to 2.31 Å and 1 Zr at 2.41 Å."}, "D": {"r2SCAN_energy_eV": 0.39, "is": "H between the sites, with a displaced O atom 2.2 Å from it. Nearest to the guest are 1 Hf at 1.97 Å, 1 Zr at 2.00 Å and 4 O at 2.21 to 2.33 Å."}}, "hops": [{"hop": 1, "between": ["B", "C"], "largest_moves": "H by 2.3 Å", "r2SCAN_energies_along_it_eV": [0.03, 0.17, 0.52, 0.74, 0.66, 0.47, 0.36], "is_the_highest": true}, {"hop": 2, "between": ["C", "B"], "largest_moves": "H by 1.3 Å and O by 1.0 Å", "r2SCAN_energies_along_it_eV": [0.36, 0.38, 0.2, 0.12, 0.03]}], "a_sequence_of_hops_that_repeats": [1, 2], "at_the_highest_saddle": "Nearest to the guest are 2 Zr at 1.97 to 2.08 Å, 1 Hf at 2.06 Å, 3 O at 2.08 to 2.17 Å and 1 O at 2.39 Å.", "r2SCAN_top_of_the_lowest_path_found_that_passes_through_A_as_relaxed_eV": 0.81}, "r2SCAN_as_relaxed_by_sites_in_the_supercell_eV": {"96": 0.78, "240": 0.74, "96, for the larger cell's form and saddle": 0.78}, "structures": {"about": "The cells are the host's r²SCAN ones. The atoms are those within 4.5 Å of the guest, in Å from it, as r²SCAN relaxed them. The saddle needn't lie beside the lowest form.", "space_group": "Pc (7)", "conventional_cell_ang": [[5.079, 0.0, 0.0], [0.0, 5.051, 0.0], [-0.016, 0.0, 5.266]], "supercell_ang": [[10.173, -10.103, -5.266], [-10.173, -10.103, 5.266], [-5.046, -10.103, -10.531]], "lowest_form": ["H 0.00 0.00 0.00", "Zr 1.93 -0.20 0.18", "Hf -0.44 -0.16 -1.96", "O -1.67 1.17 -0.59", "O 0.81 -1.77 -0.95", "O 1.39 0.78 -1.64", "O 0.74 -1.23 1.83", "O 1.34 1.59 1.05", "O -1.78 -1.49 -1.00", "Hf -0.52 -2.49 0.54", "Hf -0.52 2.50 0.52", "O -1.81 -1.14 1.58", "O -1.24 1.47 2.21", "Zr -3.13 -0.16 0.19", "Hf -0.54 -0.20 3.17", "O -1.13 1.47 -3.02", "O 0.75 3.48 -0.87", "O 0.74 -1.14 -3.49", "O 3.31 -1.54 -1.04", "O 3.27 -1.16 1.60", "O 1.29 -3.55 1.06", "O 3.84 0.84 -0.36", "O 1.28 0.81 3.67", "Zr 2.05 2.53 -2.45", "Zr 2.04 -2.56 -2.45", "O -1.77 3.64 -1.08", "O -1.79 -1.18 -3.66", "Zr 2.01 2.52 2.83", "O -3.87 1.50 1.10", "O -3.94 0.80 -1.58", "Zr 2.02 -2.57 2.86", "O 0.73 3.91 1.78", "O -1.22 -4.20 -0.36", "O -1.24 -3.54 2.27", "Zr -2.93 2.40 -2.32"], "highest_saddle": ["H 0.00 0.00 0.00", "Zr -0.98 -1.02 1.38", "Hf 1.65 -0.97 -0.76", "O -2.06 0.14 -0.22", "Zr -0.85 1.56 -1.08", "O 1.77 -0.21 1.16", "O 1.09 0.74 -1.73", "O 0.33 -2.36 0.26", "O 0.41 2.59 0.28", "O -1.57 0.70 2.29", "Hf 1.74 1.69 1.85", "O 0.33 -1.98 -2.39", "O -2.24 -2.36 0.40", "O -1.59 0.68 -2.90", "O 0.29 -1.96 2.85", "O -2.16 2.73 0.46", "Zr -0.94 -3.35 -1.17", "O 3.67 -0.10 -0.47", "O -2.24 -1.97 -2.20", "O 0.95 0.71 3.55", "O 2.88 -2.47 0.36", "Hf -3.59 -1.02 -0.83", "O 0.36 3.05 -2.39", "O 2.92 2.66 0.39", "Zr -0.92 -1.01 -3.80", "Hf 1.59 -3.32 1.81", "O 2.86 -1.97 -2.23", "Hf -3.44 1.65 1.75", "Hf 1.64 1.71 -3.48", "O 0.36 3.07 2.89", "O -2.25 -1.99 3.04", "O -2.18 3.01 -2.18", "Zr 4.04 -0.94 1.43", "Hf 1.61 4.01 -0.82", "Zr -0.91 4.04 1.50", "O -4.32 0.00 0.94", "O 0.93 0.01 -4.35", "O 3.69 0.86 2.32"]}, "warnings_in_any_run_including_those_set_aside": {"cutoff_below_recommended": "The cutoff of 420 eV is below the recommended 500 eV.", "changed_orbitals": "An atom's p, d or f electrons moved to other orbitals or atoms between two SCF runs.", "neb_end_point": "The first end point is at least 0.120 eV higher than another geometry on the same side of the energy maximum, so the barrier from this end point is underestimated."}, "run_times": ["a first look at one charge, with several r²SCAN relaxations side by side, in our DFT code (97 atoms): 374 s on 16 vCPUs (AMD EPYC).", "a stretch of the search, which is many r²SCAN relaxations and elastic bands, in our DFT code, 4 runs (97 to 241 atoms): 1,836 to 6,331 s each on 16 vCPUs (AMD EPYC).", "r²SCAN single point, in our DFT code, 2 runs (97 atoms): 27 to 41 s each on 16 vCPUs (AMD EPYC).", "r²SCAN single point, at the higher cutoff and on the finer mesh, in our DFT code, 4 runs (241 atoms): 106 to 132 s each on 16 vCPUs (AMD EPYC).", "relaxations in r²SCAN and then in HSE06, in our DFT code, 2 runs (97 atoms): 114 to 116 s each on 16 vCPUs (AMD EPYC).", "elastic bands in r²SCAN and then in HSE06, with their ends' relaxations, in our DFT code, 2 runs (97 atoms): 556 to 585 s each on 16 vCPUs (AMD EPYC).", "HSE06 single point, in our DFT code (97 atoms): 88 s on 16 vCPUs (AMD EPYC).", "r²SCAN single points that test a closed shell against spin-polarised states, in our DFT code, 3 runs (97 to 241 atoms): 70 to 236 s each on 16 vCPUs (AMD EPYC)."]}